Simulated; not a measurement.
{"formula": "Ti2TaIn", "space_group": "P4/mmm", "property": "orbital make-up of the electronic states", "method": {"name": "r²SCAN, with Löwdin's projections of the states", "program": "our DFT code", "known_error": "In our tests on 61 crystals, our DFT code and VASP agreed within 0.05 eV on a centre and 1 point on a share nine times in ten, but another choice of orbitals often changes a share by 10 to 60% of itself, and typically moves a centre by 0.1 eV, or by 0.3 for an early metal's d and 0.7 for a metal's p."}, "notes": ["Our DFT code projects the states on free atoms' orbitals, made orthogonal by Löwdin's method, and our own script averages over energy, so counts and shares are approximate.", "A shell's centre is the mean energy of the middle 80% of its filled states, over all its element's atoms, and its marks are the means around their 10% and 90% points. Its count includes its share of the bonds, so a formally empty shell has one too.", "Energies are from the Fermi level, and states are counted down to −17 eV. A shell may have gaps between its marks, so its centre is a mean and needn't be a level. Weight in a distant band can pull a mark far out, and the centre too.", "Densities of states are of both spins, and are converged to about 5%, except beside narrow peaks and in dips. Those at the Fermi level are averaged over about 0.1 eV, so beside a steep edge they take in its tail.", "The rest of the states lies in shells that aren't named, such as most elements' outer s, or in no orbital, as between the atoms. Most metals' empty p shells aren't projected on, so their neighbours' counts and shares take in part of that weight.", "These states are calculated without spin–orbit coupling, which would split In 5p and Ta 5d."], "caution": "The crystal's structure or ground state is in some doubt; see the notes after the results.", "values": {"filled_shells": {"Ti 3d": {"electrons_per_atom": 2.9, "centre_eV": -1.25, "lower_mark_eV": -3.2, "upper_mark_eV": -0.3}, "Ta 5d": {"electrons_per_atom": 4.1, "centre_eV": -1.42, "lower_mark_eV": -3.0, "upper_mark_eV": -0.4}, "In 5s": {"electrons_per_atom": 1.2, "centre_eV": -6.04, "lower_mark_eV": -8.1, "upper_mark_eV": -2.9}, "In 5p": {"electrons_per_atom": 2.5, "centre_eV": -2.6, "lower_mark_eV": -6.1, "upper_mark_eV": -0.6}}, "states_at_the_fermi_level_per_eV_per_atom": 0.65, "mean_states_per_eV_per_atom_in_ranges_from_the_fermi_level": {"−1.5 to 0 eV": 1.25, "−0.3 to 0 eV": 0.8, "0 to 0.3 eV": 0.61, "0 to 1.5 eV": 0.78}, "shares_at_the_fermi_level_percent": {"Ti 3d": 61, "Ta 5d": 21, "In 5p": 11, "the rest": 6}, "states_at_the_fermi_level_per_eV_per_atom_of_its_element": {"Ti 3d": 0.8, "Ta 5d": 0.55, "In 5s": 0.013, "In 5p": 0.28}}, "structure": {"cell": {"a": 3.346, "c": 6.571}, "sites": [["Ti", "2g", 0, 0, 0.2301], ["Ta", "1c", 0.5, 0.5, 0], ["In", "1d", 0.5, 0.5, 0.5]], "relaxed_in": "r²SCAN", "starting_structure": "a calculated one from the Open Quantum Materials Database"}, "ground_state": {"method": "r²SCAN", "program": "our DFT code", "energy_above_hull_meV_per_atom": 0, "magnetic_order": "antiferromagnetic"}, "notes_on_the_results": {"notes": ["Within 1.5 eV of the Fermi level the density of states, per eV and atom and averaged over about 0.1 eV, is highest (1.74) at −0.55 eV. It stays above half of that from −1.53 to −0.18 eV, which reaches beyond those 1.5 eV. Within 1.5 eV of the Fermi level it is lowest (0.48) at +0.70 eV.", "The remaining notes are on the crystal's structure and ground state.", "Only some starts reach its moments, and DFT often gives such a metal moments that the real one lacks, so this one's may not be real."]}, "run_times": {"this_property": ["Our DFT code, r²SCAN single point with density of states (8 atoms, 8×8×8 k-mesh, 15×15×15 k-mesh for the density of states, spin-polarised): 26 s on 16 vCPUs (AMD EPYC)."]}}